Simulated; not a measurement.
{"formula": "K3Bi3US8", "space_group": "R-3m", "property": "magnetic ground state among collinear orders", "method": {"name": "r²SCAN+rVV10", "program": "dft", "known_error": "On compounds of Ce, Yb and the actinides in our tests, it told rightly whether a magnet has a net moment or is an antiferromagnet in 29 of 41, and gave moments to 30 of 43 that have no magnetic order. Its competing phases and elements may have used any of our builds. Put on one zero, their energies agreed within 0.13 meV per atom in nine of ten, but about one magnetic run in fifty ended in another state."}, "notes": ["The moments are spins alone, and a site's is that within a sphere whose radius is about 0.4 of its atom's shortest bond.", "The values with spin–orbit coupling rest on a further run, with no atom moved and the spins started along c. All the others leave it out. A small change in an actinide's spin doesn't show that the coupling matters little.", "A partly filled 5f shell has several states in r²SCAN, and a calculation can end in one that is up to 0.1 eV per atom above the lowest, with another gap and another ranking of the magnetic orders.", "The moments on uranium are the spins alone, without the orbital moment, which opposes the spin and is usually as large or larger. The real moments on uranium, and their order, may be quite different, or they may vanish.", "r²SCAN puts the filled 5f levels of uranium too high and the empty ones too low, so the real gap may be much wider than r²SCAN's.", "The ground state's band edges weren't searched for again with spin–orbit coupling, so its gap with that may be too wide. The ground state's two gaps alone don't show whether spin–orbit coupling has inverted the bands.", "With spin–orbit coupling a gap in r²SCAN+rVV10 is usually too narrow, unless the bands are inverted, so it needn't be nearer the real one than the gap without."], "caution": "Some of these results are doubtful; see the notes after them.", "structure": {"cell": {"a": 8.152, "c": 22.241}, "sites": [["K", "9d", 0.5, 0, 0.5], ["Bi", "9e", 0.5, 0, 0], ["U", "3a", 0, 0, 0], ["S", "6c", 0, 0, 0.2623], ["S", "18h", 0.1608, 0.8392, 0.0678]], "relaxed_in": "r²SCAN+rVV10", "starting_structure": "a calculated one from the Alexandria database"}, "values": {"magnetic_order": "antiferromagnetic", "kind_of_order_is_decided_in_this_method": true, "net_moment_μB_per_formula_unit": 0.0, "site_moments_μB": {"U": [1.91, -1.91]}, "with_spin_orbit": {"sizes_of_spin_moments_μB": {"U": 1.78}}, "without_it_on_the_same_k_points": {"sizes_of_spin_moments_μB": {"U": 1.91}}, "list_of_orders_from_another_structure_or_filling": [{"order": "the ground state's order (spins opposed in 2/3 of the U–U pairs at 8.13 Å and 2/3 at 8.80 Å)", "energy_meV_per_magnetic_atom": -319}, {"order": "spins opposed in 2/3 of the U–U pairs at 8.13 Å and 1/3 at 8.80 Å", "energy_meV_per_magnetic_atom": -319}, {"order": "parallel spins", "energy_meV_per_magnetic_atom": 0}, {"order": "spins opposed in none of the U–U pairs at 8.13 Å and all at 8.80 Å", "energy_meV_per_magnetic_atom": 0.2}]}, "ground_state": {"method": "r²SCAN+rVV10", "program": "dft", "energy_above_hull_meV_per_atom": 9}, "notes_on_the_results": {"notes": ["By their coarse meshes of k-points, the list's energies can be several meV off.", "Spins are opposed in 2/3 of the U–U pairs at 8.15 Å and in 2/3 at 8.78 Å. The spins form alternating (012) layers, 6.0 Å apart. With its spins parallel, the net moment is 2.00 μB per formula unit, which counts the spin outside the spheres too.", "This is the lowest state found from seven collinear starts. The list's distances and energies, per U, are from rougher runs with fewer k-points, on the structure to which parallel spins first relaxed. With the two compared states relaxed and with the full k-points, this state lies 0.9 meV per U below parallel spins. The list leaves out the state without moments, which lies at +742. In the list, the states at 0 and +0.2 are metals.", "Parallel spins gain 323 meV per U on leaving the crystal's symmetry, under which the electrons share a degenerate level's orbitals equally. That comes from filling some of those orbitals rather than others, together with the distortion, and mostly from the filling if the atoms hardly move. The comparison of the orders allows for it.", "Spin–orbit coupling, which the search of orders leaves out, splits an f shell's levels by itself, so the real crystal may gain nothing by distorting.", "In its magnetic order, a distortion strains the crystal by up to 0.2%, which is averaged out in the structure that is given.", "The list is from before parallel spins gained 323 meV per U, so its differences hold much of that gain, and aren't couplings of the spins."]}}